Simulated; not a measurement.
{"formula": "ZnSc4N3", "space_group": "P6_3/mmc", "property": "electron–phonon coupling and superconductivity", "method": {"name": "An attempt at harmonic phonons and their coupling to the electrons by linear response in r²SCAN, without spin–orbit coupling, and then at the isotropic Eliashberg equations, with an assumed μ* of 0.13, the conventional value (arXiv:cond-mat/9604124), which we take at the phonons' root mean square energy", "program": "dft", "known_error": "In our tests on 39 superconductors it gave 0.3 to 5.5 times the measured transition temperature, and typically 1.3 times, on 20 its λ was typically 1.5 times the value inferred from experiment, and a few metals that hardly superconduct, or don't, got transitions of up to 12 K."}, "notes": ["The DFT code relaxed the crystal again in r²SCAN, where its volume is the same. Linear response gave its harmonic phonons and their coupling to the electrons, on a mesh that stands for a supercell 13 Å wide. The electrons' smearing of 0.4 eV, with which the phonons were calculated, can hide a weak charge-density wave. For the sums over the Fermi surface, the phonons and their coupling were interpolated onto a much denser mesh."], "caution": "Some of these results are doubtful; see the notes after them.", "values": {"electron_phonon_coupling_lambda": null, "superconducting_temperature_K": null}, "structure": {"cell": {"a": 3.19, "c": 24.659}, "sites": [["Zn", "2c", "1/3", "2/3", 0.25], ["Sc", "4e", 0, 0, 0.1547], ["Sc", "4f", "1/3", "2/3", 0.0514], ["N", "2a", 0, 0, 0], ["N", "4f", "1/3", "2/3", 0.6071]], "relaxed_in": "r²SCAN", "starting_structure": "a calculated one from the Open Quantum Materials Database"}, "ground_state": {"method": "r²SCAN", "program": "dft", "energy_above_hull_meV_per_atom": 68, "magnetic_order": "ferromagnetic", "kind_of_order_is_decided_in_this_method": false}, "notes_on_the_results": {"notes": ["No value is given. The ground state has moments, which a run in PBEsol didn't keep, and this calculation is of the crystal without them.", "The run's numbers follow all the same. They may be far off.", "Coupling: λ = 0.40, with 0.39 states per eV per atom at r²SCAN's Fermi level. The phonons that couple have a logarithmic mean of 13.4 meV and a root mean square of 24.8 meV, so λ⟨ω²⟩ = 246 meV². That product goes inversely as the mass of the atoms that move, so it weighs light atoms most, and compares the strength of scattering only between crystals of like masses. The highest phonon is 75.2 meV.", "Phonons under 13.0 meV give half of λ. By wavevector, the 28% of the zone that couples most strongly gives half. The three lowest of the 48 branches give 38%. By the atoms that move, Zn gives 0.22, Sc gives 0.14 and N gives 0.04.", "Transition: the isotropic Eliashberg equations give 0.21 K with an assumed repulsion of μ* = 0.13 at the phonons' root mean square energy, 0.50 K with 0.10 and none down to 0.1 K with 0.16. McMillan's formula gives 0.28 K, and Allen and Dynes's 0.28 K.", "The anisotropic equations, which let the gap vary over the Fermi surface as it can in a clean crystal, and follow the density of states away from the Fermi level, give 0.45 K. At a quarter of that temperature, the middle 90% of the states at the Fermi level have gaps of 0.021 to 0.100 meV, a spread of 151% of their mean. With a transition under 1 K, that spread is unsure, and isn't among the values.", "The coupling makes the electrons 1 + λ = 1.40 times as heavy, and with that their heat capacity over the temperature is γ = 10.38 mJ/(mol K²) per formula unit. The bands alone give a plasma energy of E = 3.0 eV and a Fermi speed of v = 0.34 × 10⁶ m/s, in the mean over directions. Without defects, the London penetration depth is then ħc√(1 + λ)/E = 79 nm. Mitrović's fit gives a superconducting gap of Δ = 0.0324 meV for the isotropic transition, and so a coherence length of ħv/(πΔ(1 + λ)) = 1570 nm.", "With an eighth of the points on the mesh for the Fermi surface, λ comes out within 1%, and the transition within 0.1 K. The full mesh's density of states is within 3% of the converged one. The phonons' own mesh wasn't refined. At q = (0, 0, 0.5) and q = (0.5, 0, 0.5) in the reciprocal axes of the cell that is given, where a distortion would double the primitive cell, the phonons are merely interpolated, so an instability there could be missed.", "The remaining notes are on the crystal's structure and ground state.", "DFT often gives a metal weak moments that the real one lacks, so this one's may not be real."]}, "run_times": {"this_property": ["r²SCAN single point, 2 runs (16 atoms): 10 s (49 k-points) and 28 s (512 k-points) on 4 vCPUs.", "r²SCAN relaxation (16 atoms, 288 k-points, 5 steps): 13 s on 16 vCPUs (AMD EPYC).", "r²SCAN DFPT electron–phonon coupling with its ground state, Boltzmann resistivity and Eliashberg equations (16 atoms, 432 k-points, 16-point q-mesh, 8,192-point fine k- and q-mesh): 77 min on 60 vCPUs (Intel Xeon).", "Together these used 78 vCPU-hours."]}}